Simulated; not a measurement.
{"formula": "Se2O5", "space_group": "P2_1/c", "property": "Seebeck coefficient against doping and temperature", "of": {"carriers": "holes"}, "method": {"name": "Boltzmann equation at a constant relaxation time, on HSE06's bands with spin–orbit coupling, as our own script fitted them to its levels and r²SCAN's", "program": "The DFT code and BoltzTraP2 26.3.1", "known_error": "In our only tests with gaps over 1 eV in r²SCAN, on three oxides and TiCoSb, whose gaps reach 2.2 eV, it fell short of all 14 measured coefficients, typically by a third. Our checks add no k-points between the lines that a note describes, so a value can occasionally be off by several times what they show, above all where many bands cross near an edge, as in a supercell."}, "notes": ["Each mass is that of one parabolic band with as many holes and the same conductivity or Seebeck coefficient.", "The values without an axis are for grains of all orientations side by side. In so low a symmetry the axes are the conductivity's principal ones, which are found anew at each doping and temperature.", "While one sign of carrier conducts, the coefficient depends on how the relaxation time changes with energy, and not on its length. The second set of values has scattering in proportion to the density of states, which in doped crystals missed measurements by more, nearly always falling short, and sometimes had the wrong sign.", "The highest power factor is sought among the dopings of 10¹⁷ to 10²¹ per cm³ that give the coefficient the carriers' own sign, and leave the Fermi level within 0.5 eV of the gap.", "Doping only moves the Fermi level in the static crystal's bands, which is crude at 10²¹ per cm³. Phonon drag and polarons are left out, and whether the crystal can be so doped or so heated isn't calculated.", "The remaining notes are on the crystal's structure and ground state.", "The gap in r²SCAN+rVV10 is typically 20 to 30% too narrow, by our tests."], "caution": "The crystal's structure or ground state is in some doubt; see the notes after the results.", "structure": {"cell": {"a": 4.494, "b": 6.956, "c": 13.59, "beta": 92.37}, "sites": [["Se", "4e", 0.0015, 0.2033, 0.1291], ["Se", "4e", 0.1483, 0.2483, 0.8618], ["O", "4e", 0.2082, 0.6098, 0.8777], ["O", "4e", 0.2073, 0.154, 0.0384], ["O", "4e", 0.2062, 0.7567, 0.6408], ["O", "4e", 0.2332, 0.5167, 0.3446], ["O", "4e", 0.2476, 0.2103, 0.2294]], "relaxed_in": "r²SCAN+rVV10", "starting_structure": "a measured one from the Crystallography Open Database"}, "values": {"net_doping_per_cm3": [1e+18, 1e+19, 1e+20, 1e+21], "seebeck_coefficient_microvolt_per_K": {"300 K": [609, 411, 219, 73], "600 K": [706, 507, 312, 136], "900 K": [760, 562, 365, 176]}, "seebeck_coefficient_with_scattering_by_density_of_states_microvolt_per_K": {"300 K": [554, 356, 164, 17], "600 K": [639, 441, 244, 65], "900 K": [695, 497, 300, 111]}, "seebeck_coefficient_by_axis_microvolt_per_K": {"best conducting": {"300 K": [620, 422, 231, 84], "600 K": [720, 522, 326, 148], "900 K": [773, 575, 378, 188]}, "second": {"300 K": [598, 400, 206, 51], "600 K": [683, 485, 289, 113], "900 K": [738, 540, 342, 154]}, "third": {"300 K": [611, 413, 223, 79], "600 K": [711, 513, 317, 139], "900 K": [764, 566, 368, 179]}}, "conductivity_over_relaxation_time_1e18_per_ohm_m_s": {"300 K": [0.016, 0.16, 1.5, 11], "600 K": [0.011, 0.11, 1.1, 8.3], "900 K": [0.0077, 0.076, 0.75, 6.4]}, "conductivity_over_relaxation_time_by_axis_1e18_per_ohm_m_s": {"best conducting": {"300 K": [0.02, 0.2, 1.9, 15], "600 K": [0.015, 0.15, 1.5, 12], "900 K": [0.011, 0.11, 1.1, 9.8]}, "second": {"300 K": [0.019, 0.19, 1.8, 9.9], "600 K": [0.011, 0.11, 1.1, 7.5], "900 K": [0.0071, 0.071, 0.69, 5.4]}, "third": {"300 K": [0.009, 0.09, 0.86, 6.4], "600 K": [0.0065, 0.065, 0.63, 5.1], "900 K": [0.0046, 0.046, 0.45, 3.9]}}, "fermi_level_below_the_valence_band_top_eV": {"300 K": [-0.12, -0.06, 0.01, 0.11], "600 K": [-0.31, -0.19, -0.07, 0.08], "900 K": [-0.53, -0.35, -0.17, 0.03]}, "conductivity_mass_in_electron_masses": {"300 K": [1.8, 1.8, 1.9, 2.7], "600 K": [2.6, 2.6, 2.7, 3.4], "900 K": [3.7, 3.7, 3.8, 4.4]}, "seebeck_mass_in_electron_masses": {"300 K": [2.5, 2.5, 2.4, 2.5], "600 K": [2.6, 2.6, 2.6, 2.7], "900 K": [2.6, 2.6, 2.6, 2.6]}, "highest_power_factor_over_relaxation_time_1e10_W_per_m_K2_s": {"300 K": 8.1, "600 K": 16, "900 K": 20}, "doping_at_that_power_factor_per_cm3": {"300 K": 2e+20, "600 K": 6e+20, "900 K": 9e+20}, "seebeck_coefficient_at_that_power_factor_microvolt_per_K": {"300 K": 159, "600 K": 170, "900 K": 182}, "gap_of_these_bands_eV": 4.67}, "ground_state": {"method": "r²SCAN+rVV10", "program": "dft", "energy_above_hull_meV_per_atom": 81, "magnetic_order": "none"}, "notes_on_the_results": {"notes": ["The bands are r²SCAN's, corrected by a fit to HSE06's own levels at 38 k-points. Near the edges the fit misses a point that is left out of it by about 5 meV, on average.", "The bands have a gap of 4.67 eV, against a gap of 3.65 eV in r²SCAN with spin–orbit coupling.", "The sums count the calculated bands' states within 1.2 eV of the band edges, with BoltzTraP2's limit on the Fermi function's argument (fd._FD_XMAX) set to 60. For the second set, our script finds the mean squared velocity at each energy in bins of 0.005 meV, on up to eight randomly shifted k-meshes.", "BoltzTraP2 interpolated the bands from 2,103 k-points that symmetry leaves distinct, and misses further points near the edges by about 1 meV. The crystal's lattice planes lie up to 13.6 Å apart, so each k-point near a band edge was put on a line of 16 across the zone, at right angles to those planes. As a check, the sums were repeated with lines of half as many, and with a Fourier series that is smoother from one line to the next, each time with other random shifts. That changes the given tables of Seebeck coefficients and conductivities by 1% or less, with a coefficient's size taken as at least 86 μV/K and at most 500.", "The remaining notes are on the crystal's structure and ground state.", "Learned potentials relaxed some other structures of this formula and put them higher, and DFT didn't calculate them, so one may still be lower."]}, "run_times": {"this_property": ["r²SCAN single point, 2 runs (28 atoms): 18 s (24 k-points) and 27 s (96 k-points) on 4 vCPUs (Intel Xeon 6975P-C).", "r²SCAN single point with band energies (28 atoms, 24 k-points, bands at 59 k-points): 3 s on one H100 GPU.", "r²SCAN single point with band energies, 3 runs (28 atoms, 24 k-points): from 24 s (bands at 23 k-points) to 43 s (bands at 15 k-points) on 4 vCPUs (Intel Xeon), summing to 96 s.", "r²SCAN+SOC single point with band energies, 37 runs (28 atoms, 24 k-points): from 22 s (bands at 8 k-points) to 5.5 min (bands at 63 k-points) on 16 vCPUs, summing to 74 min.", "Gaussian-process model of a hybrid's correction to the bands, 3 runs: 4 to 5 s each on 4 vCPUs, summing to 13 s.", "HSE06+SOC single point with band energies, 5 runs (28 atoms, 18 k-points, bands at 6 k-points, light settings): 4.2 to 5.2 min each on 16 vCPUs (AMD EPYC), summing to 24 min.", "BoltzTraP2, band interpolation and Boltzmann transport, 3 runs (28 atoms, 24 bands): from 71 s (1,119 irreducible k-points) to 88 s (2,103 irreducible k-points) on 4 vCPUs (AMD EPYC), summing to 3.9 min.", "Together these used 27 vCPU-hours and 3 s of an H100."]}}